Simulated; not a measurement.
{"formula": "Zr4In5Al2", "space_group": "P2/m", "property": "electric field gradients and quadrupole couplings", "method": {"name": "r²SCAN", "program": "dft", "known_error": "In our tests on 74 crystals, none a known magnet or with a U, 83 quadrupole couplings lay typically 10% from the measured ones, but small ones can be far off, and in four salts with nearly degenerate d orbitals Fe's Mössbauer splittings were mostly 1.6 to 3 times too large."}, "notes": ["The gradients are for atoms at rest. Vzz is the tensor's principal value of largest size. A coupling is the size of eQVzz/h, for the isotope's tabulated quadrupole moment Q (Stone, IAEA, INDC(NDS)-0833, 2021). A site's number counts its element's sites in the structure's order.", "Spin–orbit coupling is left out, which can move the gradients at and beside In. In our tests it moved some heavy elements' by next to nothing, and Bi's in Bi₂Se₃ by over half.", "The gradients are those of the magnetic state, whose order, uneven filling of the orbitals or slight distortion can give a site a gradient or an asymmetry that the structure's symmetry forbids. Where it makes a site's atoms differ, the largest is given. An NQR line leaves out the hyperfine field of that order, which would split it."], "caution": "Some of these results are doubtful; see the notes after them.", "values": {"sites": {"Zr1": {"Vzz_1e21_V_per_m2": -7.91, "asymmetry": 0.27, "isotope": "91Zr", "quadrupole_coupling_size_MHz": 33.7, "highest_NQR_line_MHz": 9.96}, "Zr2": {"Vzz_1e21_V_per_m2": -7.33, "asymmetry": 0.39, "isotope": "91Zr", "quadrupole_coupling_size_MHz": 31.2, "highest_NQR_line_MHz": 9.1}, "In1": {"Vzz_1e21_V_per_m2": -13.7, "asymmetry": 0.71, "isotope": "115In", "quadrupole_coupling_size_MHz": 256, "highest_NQR_line_MHz": 40.8}, "In2": {"Vzz_1e21_V_per_m2": -8.15, "asymmetry": 0.22, "isotope": "115In", "quadrupole_coupling_size_MHz": 152, "highest_NQR_line_MHz": 25.3}, "In3": {"Vzz_1e21_V_per_m2": -6.84, "asymmetry": 0.47, "isotope": "115In", "quadrupole_coupling_size_MHz": 128, "highest_NQR_line_MHz": 20.9}, "Al": {"Vzz_1e21_V_per_m2": 1.18, "asymmetry": 0.86, "Vzz_axis": "along b", "isotope": "27Al", "quadrupole_coupling_size_MHz": 4.18, "highest_NQR_line_MHz": 1.13}}}, "structure": {"cell": {"a": 7.573, "b": 3.189, "c": 9.674, "beta": 94.37}, "sites": [["Zr", "2m", 0.2352, 0, 0.5554], ["Zr", "2m", 0.3294, 0, 0.1236], ["In", "1b", 0, 0.5, 0], ["In", "2n", 0.0626, 0.5, 0.3061], ["In", "2n", 0.3187, 0.5, 0.8402], ["Al", "2n", 0.4399, 0.5, 0.3691]], "relaxed_in": "r²SCAN", "starting_structure": "a calculated one from the Alexandria database"}, "ground_state": {"method": "r²SCAN", "program": "dft", "energy_above_hull_meV_per_atom": 45, "magnetic_order": "ferromagnetic", "kind_of_order_is_decided_in_this_method": false}, "notes_on_the_results": {"notes": ["By Löwdin's projections, Al's p orbital along the axis of Vzz holds 0.75 electrons, and the two across it 0.78 each on average. These counts move charge from anions to cations, so they compare only between sites with like neighbours, and to about 0.03 electron. In our tests an imbalance of under 0.2 electron followed the gradient poorly.", "At Zr1, Zr2, In1, In2 and In3, a coarser mesh of k-points may change the gradient by up to a quarter, or by 0.04 × 10²¹ V/m² where it is small.", "Where the asymmetry is near 1, Vzz's sign and axis say little.", "The remaining notes are on the crystal's structure and ground state.", "The magnetic order is undecided, since the lowest states are too close to rank with confidence. DFT often gives a metal weak moments that the real one lacks, so this one's may not be real."]}, "run_times": {"this_property": ["r²SCAN single point with electric field gradients, 2 runs (11 atoms, spin-polarised): 50 s (400 k-points) and 92 s (840 k-points) on 16 vCPUs (AMD EPYC).", "r²SCAN single point (11 atoms, 400 k-points, spin-polarised): 59 s on 16 vCPUs (AMD EPYC).", "Together these used 54 vCPU-minutes."]}}